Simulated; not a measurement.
{"formula": "K3NdBi2Se6", "space_group": "C2/m", "property": "effective masses", "method": {"name": "r²SCAN+rVV10 without spin–orbit coupling or phonons, as the bare bands' conductivity masses, averaged over each edge's carriers at 300 K", "program": "Our DFT code and BoltzTraP2 26.3.1", "known_error": "Without spin–orbit coupling, masses in compounds of Tl, Pb, Bi, Po or At can be far off, and in our tests on two lead chalcogenides were about four times the measured ones or more."}, "notes": ["A carrier's mass is the harmonic mean over directions.", "The distance to the next band is the least at one k-point, among the states within 0.1 eV of the edge.", "Spin–orbit coupling on its heavy atoms can change the masses markedly.", "Real 4f levels, which are left out, can lie within the gap, and then take the place of a band edge.", "Values are capped at 50 mₑ. A heavier mass is only rough, and the interpolation's noise can make it far too light.", "Coordinates of k are in the reciprocal axes of the conventional cell.", "The remaining notes are on the crystal's structure and ground state.", "Nd is calculated as trivalent, with its 4f electrons held in the core, so their moment and levels are left out. Its PAW file is pslibrary's, regenerated with an added f projector that was set by agreement with VASP.", "Without spin–orbit coupling, the gap in r²SCAN+rVV10 of a compound of Pb, Bi or Po can be far wider than the real one, as it is in PbTe and Bi₂Te₃.", "With spin–orbit coupling a gap in r²SCAN+rVV10 is usually too narrow, so it needn't be nearer the real one than the gap without.", "The ground state's values with spin–orbit coupling are our DFT code's without it, plus the changes that VASP finds in r²SCAN, since our DFT code can't add it with our PAW files that hold 4f electrons in the core."], "caution": "The crystal's structure or ground state is in some doubt; see the notes after the results.", "structure": {"cell": {"a": 7.417, "b": 12.848, "c": 7.985, "beta": 108.03}, "sites": [["K", "2a", 0, 0, 0], ["K", "4g", 0, 0.3325, 0], ["Nd", "2d", 0, 0.5, 0.5], ["Bi", "4h", 0, 0.1666, 0.5], ["Se", "4i", 0.2368, 0, 0.7154], ["Se", "8j", 0.239, 0.3325, 0.715]], "relaxed_in": "r²SCAN+rVV10", "starting_structure": "a calculated one from the Alexandria database"}, "values": {"electron_mass_mₑ": 0.6, "electron_masses_by_direction_mₑ": {"along a": 0.41, "along b": 0.42, "normal to the ab plane": 6.0}, "electron_density_of_states_mass_mₑ": 0.93, "effective_density_of_conduction_states_at_300_K_per_cm3": 2.2e+19, "conduction_bottom_at": "zone-boundary point k = (0, 0, 0.5)", "distance_to_the_next_conduction_band_eV": 0.74, "hole_mass_mₑ": 1.0, "hole_masses_by_direction_mₑ": {"along a": 0.67, "along b": 0.68, "normal to the ab plane": "over 50"}, "hole_density_of_states_mass_mₑ": 5.5, "effective_density_of_valence_states_at_300_K_per_cm3": 3.3e+20, "valence_top_at": "zone-boundary point k = (0, 1, 0)", "distance_to_the_next_valence_band_eV": 0.12}, "ground_state": {"method": "r²SCAN+rVV10", "program": "our DFT code", "energy_above_hull_meV_per_atom": 0, "magnetic_order_without_4f_moments": "none"}, "notes_on_the_results": {"notes": ["Holes, whose edge lies at the zone-boundary point k = (0, 1, 0): 0.67 mₑ along a, 0.68 along b and 53 normal to the ab plane, with a harmonic mean of 1.00. Their density-of-states mass, with all bands and valleys, is 5.53 mₑ. At the edge's own wavevector, the next band lies 0.56 eV lower. Among the states within 0.1 eV of the edge, that vertical distance falls to about 0.12 eV.", "The remaining notes are on the crystal's structure and ground state.", "The ground state's band edges weren't searched for again with spin–orbit coupling, so its gap with that may be too wide."]}, "run_times": {"this_property": ["Our DFT code, r²SCAN+rVV10 single point with band energies, 6 runs (12 atoms, 3×3×3 k-mesh): from 19 s (bands at 53 k-points) to 37 s (bands at 320 k-points) on 16 vCPUs (Intel Xeon), summing to 2.6 min.", "BoltzTraP2, band interpolation and Boltzmann transport (12 atoms, 5 bands, 772 irreducible k-points): 29 s on 4 vCPUs (AMD EPYC).", "Together these used 43 vCPU-minutes."]}}